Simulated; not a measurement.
{"formula": "Hf6GaAs2", "space_group": "P-62m", "property": "optical response and colour of a metal", "method": {"name": "r²SCAN", "program": "dft", "known_error": "In our tests on 21 metals, its reflectance near 633 nm missed the measured one by 4 percentage points in the median, but by 19 to 28 in copper, TiN and AuAl₂, and in an earlier test by 38 in VN."}, "notes": ["The spectrum is that of independent particles, without local fields or spin–orbit coupling. The free electrons' damping isn't calculated, but taken as 0.1 eV. The transitions between bands are smeared by 0.1 eV, and their lifetimes, which would smooth peaks and dips, are left out.", "A reflectance is a flat surface's at normal incidence, and the colour is that of its mirror reflection in daylight. They and ε are means over polarisations. The film is free-standing and has that mean ε, and the sunlight is AM1.5G. The sphere is far smaller than the wavelength, and a value for a range is a mean over photon energy. The dip is the lowest clear local minimum from 390 to 750 nm, and its place is only rough.", "The lowest plasmon is taken as the first energy at which ε₁ rises through zero with an ε₂ under 2, or under 5 if that zero is sharp. The strongest peak of energy loss can lie far higher. Over 8 eV ε₁ often grazes zero, so the plasmon can be many eV wide, and another zero could have counted. Its energy hasn't been tested against measurement."], "values": {"unscreened_plasma_energy_of_free_electrons_eV": 2.4, "least_unscreened_plasma_energy_over_polarisations_eV": 1.57, "polarisation_of_plasmon_and_onset": "along c", "lowest_plasmon_eV": 18.38, "interband_onset_eV": null, "reflectance_percent": {"450 nm": 48, "550 nm": 58, "633 nm": 61, "650 nm": 61}, "permittivity_at_633_nm": {"ε1": 0.23, "ε2": 33}, "dip_in_reflectance": {"wavelength_nm": 410, "reflectance_percent": 38}, "interband_ε2": {"0.5 eV": 39, "0.75 eV": 34, "1 eV": 26, "1.25 eV": 26, "1.5 eV": 27, "2 eV": 31, "3 eV": 9.8, "5 eV": 10}, "colour_CIELAB": {"L*": 81, "a*": -2, "b*": 10, "C*": 10}, "sunlight_absorbed_by_an_opaque_piece_percent": 45, "daylight_through_a_10_nm_film_percent": 19, "width_of_hyperbolic_range_eV": 0.0, "absorption_of_a_small_sphere_in_water_um2_per_um3": {"400 to 700 nm": 16, "700 to 1350 nm": 3.4}, "mean_interband_ε2_from_800_to_2500_nm": 29}, "structure": {"cell": {"a": 7.264, "c": 3.793}, "sites": [["Hf", "3f", 0.4088, 0, 0], ["Hf", "3g", 0.7476, 0, 0.5], ["Ga", "1a", 0, 0, 0], ["As", "2d", "1/3", "2/3", 0.5]], "relaxed_in": "r²SCAN", "starting_structure": "a calculated one from the Alexandria database"}, "ground_state": {"method": "r²SCAN", "program": "dft", "energy_above_hull_meV_per_atom": 41, "magnetic_order": "none"}, "notes_on_the_results": {"notes": ["The free electrons' plasma energy is 2.40 eV (1.6 across c and 3.5 along c). The plasmon is given for light polarised along c, where the crystal conducts best. That polarisation's ε₁ first rises through zero at 0.62 eV, but with an ε₂ of 24 that is too damped to count as a plasmon. The lowest zero that is sharp, or has little loss, is the plasmon at 18.38 eV.", "Up to 8 eV, the mean ε₂ of the transitions between bands has local peaks of 35 at 1.8 eV and 15 at 3.6 eV. For light polarised along c, the ε₂ of the transitions between bands is already over 1 at 0.3 eV, the lowest energy that is looked at, so no onset is given. A clear window, in which it stays under 1 just above the plasmon, is looked for only where the plasmon lies under 5 eV.", "At 633 nm, by axis, ε is 1.6 + 35i across c and −2.4 + 28i along c.", "Between 0.5 and 5 eV, a small sphere of it in water absorbs with its most prominent peak at 2.92 eV, where its cross-section for each volume is 27 μm² per μm³ and ε is −0.28 + 10i for the polarisation that absorbs most. By 5 eV that cross-section has risen further, to 50. The sphere's plasmon needs ε₁ near −3.5 and a small ε₂.", "From 4.81 eV to 5.29 eV, ε₁ is negative for one polarisation and positive for another, and that is the widest of several such stretches. But to count as hyperbolic it has to be larger in size than ε₂ in both, and no such range is 0.05 eV wide. Within that stretch it comes nearest at 4.96 eV, where ε is −3.2 + 11i across c and 0.68 + 11i along c."]}, "run_times": {"this_property": ["r²SCAN single point with independent-particle optics (9 atoms, 432 k-points, 181 bands, k·p interpolation between the k-points): 2.1 min on 4 vCPUs (AMD EPYC)."]}}